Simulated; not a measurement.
{"formula": "Ba2TiSe2S2", "space_group": "I4/mmm", "property": "Seebeck coefficient against doping and temperature", "of": {"carriers": "electrons"}, "method": {"name": "Boltzmann equation at a constant relaxation time, on r²SCAN's bands with spin–orbit coupling and without rVV10", "program": "The DFT code and BoltzTraP2 26.3.1", "known_error": "In our tests on six undoped semimetals at 300 K, it had the wrong sign in four, and missed the measured coefficients by 9 to 177 μV/K. In later tests with the DFT code on ScAs and WSi₂, whose bands overlap by over 1 eV, it had the right signs, and missed their small coefficients by up to 7 μV/K. In our tests on 18 doped crystals with gaps under 1 eV in r²SCAN, it missed 76 measured coefficients by 24 μV/K in the median, and nine in ten by under 100. Our checks add no k-points between the lines that a note describes, so a value can occasionally be off by several times what they show, above all where many bands cross near an edge, as in a supercell."}, "notes": ["Each mass is that of one parabolic band with as many electrons and the same conductivity or Seebeck coefficient. Those are of the electrons alone, and count the undoped crystal's own among them.", "While one sign of carrier conducts, the coefficient depends on how the relaxation time changes with energy, and not on its length. The second set of values has scattering in proportion to the density of states, which in doped crystals missed measurements by more, nearly always falling short, and sometimes had the wrong sign. Among undoped semimetals it had the measured sign in CoSi, NbP, NbAs, TaAs and ScAs, but on r²SCAN's bands not in Fe₂VAl.", "Doping only moves the Fermi level in the static crystal's bands, which is crude at 10²¹ per cm³. Phonon drag and polarons are left out, and whether the crystal can be so doped or so heated isn't calculated."], "caution": "Some of these results are doubtful; see the notes after them.", "values": {"net_doping_per_cm3": [1e+18, 1e+19, 1e+20, 1e+21], "seebeck_coefficient_microvolt_per_K": {"300 K": [-71, -89, -59, null], "600 K": [-50, -58, -84, null], "900 K": [-38, -42, -70, null]}, "seebeck_coefficient_with_scattering_by_density_of_states_microvolt_per_K": {"300 K": [-102, -104, -44, null], "600 K": [-105, -104, -74, null], "900 K": [-98, -97, -80, null]}, "seebeck_coefficient_by_axis_microvolt_per_K": {"a": {"300 K": [-145, -140, -60, null], "600 K": [-109, -111, -95, null], "900 K": [-81, -83, -92, null]}, "c": {"300 K": [229, 253, 532, null], "600 K": [255, 264, 372, null], "900 K": [276, 281, 332, null]}}, "conductivity_over_relaxation_time_1e18_per_ohm_m_s": {"300 K": [2.5, 2.8, 8.9, null], "600 K": [5.5, 5.7, 9.2, null], "900 K": [9.3, 9.4, 11, null]}, "conductivity_over_relaxation_time_by_axis_1e18_per_ohm_m_s": {"a": {"300 K": [3.0, 3.6, 13, null], "600 K": [6.9, 7.4, 14, null], "900 K": [12, 13, 16, null]}, "c": {"300 K": [1.5, 1.1, 0.037, null], "600 K": [2.7, 2.4, 0.67, null], "900 K": [3.4, 3.2, 1.7, null]}}, "undoped_seebeck_coefficient_microvolt_per_K": {"300 K": -69, "600 K": -49, "900 K": -37}, "undoped_seebeck_coefficient_with_scattering_by_density_of_states_microvolt_per_K": {"300 K": -101, "600 K": -105, "900 K": -98}, "undoped_seebeck_coefficient_by_axis_microvolt_per_K": {"a": {"300 K": -145, "600 K": -108, "900 K": -81}, "c": {"300 K": 227, "600 K": 254, "900 K": 276}}, "undoped_conductivity_over_relaxation_time_1e18_per_ohm_m_s": {"300 K": 2.5, "600 K": 5.5, "900 K": 9.3}, "undoped_conductivity_over_relaxation_time_by_axis_1e18_per_ohm_m_s": {"a": {"300 K": 2.9, "600 K": 6.9, "900 K": 12}, "c": {"300 K": 1.5, "600 K": 2.7, "900 K": 3.4}}, "undoped_carriers_of_each_sign_per_cm3": {"300 K": 1.7e+19, "600 K": 4.6e+19, "900 K": 9.4e+19}, "fermi_level_above_the_conduction_band_bottom_eV": {"300 K": [0.01, 0.02, 0.11, null], "600 K": [0.03, 0.03, 0.11, null], "900 K": [0.06, 0.07, 0.12, null]}, "conductivity_mass_in_electron_masses": {"300 K": [0.27, 0.27, 0.32, null], "600 K": [0.32, 0.32, 0.35, null], "900 K": [0.37, 0.38, 0.4, null]}, "seebeck_mass_in_electron_masses": {"300 K": [0.57, 0.56, 0.44, null], "600 K": [0.47, 0.47, 0.43, null], "900 K": [0.42, 0.42, 0.41, null]}, "highest_power_factor_over_relaxation_time_1e10_W_per_m_K2_s": {"300 K": 4.1, "600 K": 6.7, "900 K": 8.3}, "doping_at_that_power_factor_per_cm3": {"300 K": 5e+19, "600 K": 1e+20, "900 K": 2e+20}, "seebeck_coefficient_at_that_power_factor_microvolt_per_K": {"300 K": -90, "600 K": -80, "900 K": -71}, "overlap_of_these_bands_eV": 0.01}, "structure": {"cell": {"a": 4.782, "c": 16.252}, "sites": [["Ba", "4e", 0, 0, 0.3616], ["Ti", "2a", 0, 0, 0], ["Se", "4e", 0, 0, 0.1615], ["S", "4c", 0, 0.5, 0]], "relaxed_in": "r²SCAN+rVV10", "starting_structure": "a guess, made by putting other elements into another crystal's structure, and relaxing or resizing it with learned potentials"}, "ground_state": {"method": "r²SCAN+rVV10", "program": "dft", "energy_above_hull_meV_per_atom": 0, "magnetic_order": "none"}, "notes_on_the_results": {"notes": ["The undoped crystal's own electrons and holes change the coefficient by 10 μV/K or more up to 10¹⁹ per cm³ at 300 K, up to 10²⁰ at 600 K and up to 10²⁰ at 900 K, and the second set's often at heavier doping and lower temperature too. Those values hang on the overlap, and on giving electrons and holes the same relaxation time. r²SCAN can close a real gap. HSE06 gives these bands a gap of 0.36 eV.", "The bands have next to no gap or overlap, against a gap of 0.06 eV without spin–orbit coupling. A narrow gap or an overlap can change much with the method, and these results with it.", "Within 0.3 eV of their bottom, the conduction bands have minima at the zone-boundary point k = (0, 0, 1) (one valley). Here k is in the reciprocal axes of the conventional cell. Valleys with a barrier of under 15 meV between them count as one. Where two bands cross, the interpolation can make the crossing look like a valley.", "The sums count the calculated bands' states within 1.2 eV of the band edges, with BoltzTraP2's limit on the Fermi function's argument (fd._FD_XMAX) set to 60. For the second set, our script finds the mean squared velocity at each energy in bins of 0.005 meV, on up to eight randomly shifted k-meshes.", "BoltzTraP2 interpolated the bands from 330 k-points that symmetry leaves distinct, and misses further points near the edges by about 1 meV. The crystal's lattice planes lie up to 8.1 Å apart, so each k-point near a band edge was put on a line of 12 across the zone, at right angles to those planes. As a check, the sums were repeated with lines of half as many, and with a Fourier series that is smoother from one line to the next, and on a coarser mesh of the interpolated bands, each time with other random shifts. That changes the given tables of Seebeck coefficients and conductivities by 1% or less, with a coefficient's size taken as at least 86 μV/K and at most 500.", "The undoped values hang on the overlap, and the coefficient above all on the assumption that electrons and holes have the same relaxation time.", "A null Seebeck coefficient at one doping is where the Fermi level would lie over 0.5 eV beyond the overlap, which wasn't calculated.", "The values without an axis are for grains of all orientations side by side. It can conduct under 5% as well along c as it does at best, so the coefficient there is of little use, and a few carriers of the other sign can set it.", "The highest power factor is sought among the dopings of 10¹⁷ to 10²¹ per cm³ that give the coefficient the carriers' own sign, and leave the Fermi level within 0.5 eV of the overlap. At 300, 600 and 900 K its coefficient is under 100 μV/K in size, so the carriers' own conduction of heat would leave a poor thermoelectric.", "The remaining notes are on the crystal's structure and ground state.", "In r²SCAN+rVV10, a gap as narrow as this crystal's is often half the real one, or less."]}, "run_times": {"this_property": ["r²SCAN single point, 2 runs (7 atoms): 7 s (75 k-points) and 15 s (512 k-points) on 4 vCPUs (AMD EPYC).", "r²SCAN single point with band energies, 2 runs (7 atoms, 243 k-points): 12 s (bands at 13 k-points) and 24 s (bands at 127 k-points) on 4 vCPUs (AMD EPYC).", "r²SCAN+SOC single point with band energies, 4 runs (7 atoms, 288 k-points): from 9 s (bands at 30 k-points) to 21 s (bands at 61 k-points) on 16 vCPUs, summing to 64 s.", "r²SCAN+SOC single point with band energies (7 atoms, 288 k-points, bands at 170 k-points): 3.1 min on 4 vCPUs (Intel Xeon).", "BoltzTraP2, band interpolation and Boltzmann transport, 4 runs (7 atoms, 7 bands): from 9 s to 26 s (both of those: 330 irreducible k-points) on 4 vCPUs (Intel Xeon), summing to 69 s.", "BoltzTraP2, band interpolation and search for valleys (7 atoms, 7 bands, 166 irreducible k-points): 5 s on 4 vCPUs (AMD EPYC).", "Together these used 38 vCPU-minutes."]}}